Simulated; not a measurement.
{"material": "amorphous SiO₂/largely crystalline HfO₂ with an oxide layer of P, at 3.6×10¹⁴ cations/cm²", "family": "thinner and thicker dipole layers between amorphous silica and largely crystalline hafnia", "design": {"dopant": "P", "codopant": null, "share": 50, "cations": 4}, "added_cations_1e14_per_cm2": {"P": 3.63}, "method": "Learned potentials made this structure. NEP89 quenched the two films, and PET-MAD relaxed them, and then, with every mass set to 25 u, melted the middle of the stack at 5000 K, held it at 3200 K for 4.5 ps, cooled it to 1400 K in 9 ps and then to 100 K, and relaxed it. r²SCAN at 500 eV (PAW, Γ point, dipole correction) then relaxed it for up to 12 steps, towards 0.12 eV/Å. Atoms tagged 0 stayed where the potentials put them, and those tagged 2 moved as one body. The undoped stacks' and crystalline oxides' values were calculated beforehand in the DFT code, with the same PAW files. A threshold shift is the vacuum step of a blank, which is the same stack with a layer of HfO₂, less this stack's. In trials with P alone, at eight cations a cell, no chain of bonds joined the silica to the hafnia in 3 of 16 cells. The shift of such a cell is that of two separate faces with the oxide between them, and not of a bonded gate stack. The blank's layer has as many cations as this one. What HSE06 adds to the blank is taken from a blank with eight. No cell was tested for whether bonds still join the silica to the hafnia.", "check_against_measurements": "At this dose the method failed its check. With La, Al and Y, mean shifts from the blank were 0.165 V off, where predicting no shift gives 0.166, though the three came out in the measured order. From the stack with no layer, which wasn't the check's zero, they were 0.05 V off. The measured values were interpolated or scaled from other doses, and the other elements and quantities are unchecked at this one. No measured shift was compared for P.", "limits": "There is no silicon channel, gate metal or fixed charge, and the layer was put at the interface by hand. The potentials have no explicit long-range electrostatics. PET-MAD's energies favour large dipoles more than r²SCAN's do, so it probably exaggerates differences between layers. The slab's free faces can set its gap. The melt's height is fixed by an assumed volume for each oxide, which the added thickness mostly repeats.", "note": "This is one small glass. Its step scatters from glass to glass by 0.6 to 1.2 V, depending on the layer, so only the mean of many is a prediction. A state's shares are as the DFT code divides it among the atoms, and another division would give other shares.", "zero_of_the_shifts": "The blank only adds HfO₂ to HfO₂, which should shift nothing, yet its vacuum step lies 0.21 ± 0.05 V from that of the stack with no layer, for an unknown cause. So the zero of these shifts is unsure by about that much, and those from the blank were mostly more negative than the measured ones.", "threshold_shift_of_all_cells_V": {"mean": -0.43, "standard_error": 0.091, "cells": 123, "mean_from_the_stack_with_no_layer": -0.207}, "r2SCAN": {"vacuum_step_hafnia_less_silica_eV": -1.581, "slab_gap_eV": 3.839, "highest_filled_state_shares": {"O": 0.96, "Si": 0.0, "Hf": 0.01, "P": 0.03}, "lowest_empty_state_shares": {"O": 0.39, "Si": 0.0, "Hf": 0.6, "P": 0.0}, "threshold_shift_V": -0.304, "largest_force_left_eV_per_angstrom": 0.108, "dopants": {"P": {"effective_coordination_number": 3.87, "oxygen_bond_angstrom": 1.536, "share_of_its_oxygens_on_Si": 0.25, "share_of_its_oxygens_on_Hf": 0.69}}, "Si_O_Si_bridges": 45, "oxygens_on_one_Si": 6, "O_O_bonds": 0}, "structure_from_the_learned_potentials": {"cell_angstrom": [10.5, 10.5, 29.0], "elements": "O O Si O Si Si Si O O O O Si O O O O O O O Si O Si O Si O Si Si O O Si O Si O O O O O Si O O Si O Si Si O O Si O O O O Si Si O O O Si O Si O O O O O O O O Si O Si Si O Hf O O Hf O Hf O O Hf O Hf O O O O O Hf Hf O O Hf O O O O Hf O O Hf O O O O O O O Hf Hf O O O O Hf O Hf O Hf Hf O O Hf Hf Hf O O Hf O O Hf O Hf O O O O Hf O Hf O O O O O O O O P O O O O P P O O P", "tags": "01110001101101101001010101101101101111000100010111111011000110001001110122111111122221211221121121211211112212212122222112221121222221112211212111111111111111", "positions_angstrom": [[1.367, 3.552, 9.175], [1.404, 5.549, 10.984], [6.775, 5.019, 9.683], [4.038, 4.038, 13.555], [2.68, 0.043, 7.38], [1.785, 3.06, 7.679], [7.221, 2.867, 6.064], [4.706, 9.974, 12.93], [8.983, 9.984, 11.059], [1.906, 1.447, 7.612], [7.122, 8.257, 11.426], [4.089, 8.561, 12.445], [5.672, 4.278, 8.767], [9.49, 0.868, 13.684], [5.09, 7.329, 12.766], [3.459, 10.0, 8.726], [2.281, 4.301, 15.275], [0.466, 3.497, 6.754], [2.461, 7.602, 8.706], [2.444, 1.237, 15.662], [6.526, 1.433, 5.663], [1.492, 7.903, 14.126], [8.234, 2.994, 7.416], [7.446, 9.682, 10.716], [9.153, 5.465, 6.686], [6.378, 6.88, 11.902], [8.167, 1.801, 13.833], [6.089, 9.77, 6.897], [6.413, 0.334, 11.146], [5.597, 0.732, 12.467], [8.081, 5.749, 9.005], [10.434, 9.28, 10.985], [1.988, 3.033, 11.906], [5.876, 3.805, 6.277], [7.132, 8.053, 15.618], [10.353, 7.704, 11.402], [5.952, 6.132, 10.53], [2.013, 4.094, 10.597], [10.291, 7.312, 7.999], [7.688, 7.738, 7.474], [4.943, 3.433, 7.588], [1.618, 0.938, 14.288], [8.811, 6.591, 7.807], [9.366, 3.856, 6.534], [3.839, 0.305, 6.232], [3.791, 8.519, 10.856], [5.399, 0.698, 6.629], [3.678, 4.162, 10.775], [9.629, 5.157, 11.982], [7.268, 5.795, 12.73], [2.701, 8.379, 13.199], [0.302, 6.249, 11.965], [8.152, 4.536, 12.161], [5.242, 8.067, 8.687], [7.465, 4.027, 10.776], [10.186, 3.241, 15.707], [3.756, 8.474, 9.258], [8.5, 3.417, 5.144], [6.584, 8.789, 8.064], [4.594, 1.962, 12.135], [0.413, 9.107, 14.316], [1.533, 9.385, 7.084], [3.312, 3.668, 7.377], [7.314, 9.8, 9.113], [6.758, 1.079, 13.531], [0.505, 9.265, 9.476], [5.182, 1.82, 7.819], [0.42, 0.082, 13.586], [8.293, 3.201, 13.045], [3.627, 3.238, 12.15], [1.046, 8.33, 8.262], [0.773, 10.214, 12.027], [8.358, 9.633, 22.321], [4.86, 0.569, 23.848], [6.448, 6.428, 18.142], [1.673, 0.018, 18.279], [0.851, 6.562, 13.472], [4.778, 5.164, 18.246], [0.785, 5.985, 16.736], [4.683, 6.592, 19.804], [10.061, 2.934, 19.75], [10.105, 5.501, 22.04], [1.353, 4.382, 22.325], [3.108, 0.245, 22.037], [3.106, 5.492, 22.03], [2.223, 7.598, 15.558], [10.108, 0.25, 22.029], [6.45, 3.967, 18.25], [1.153, 3.987, 16.963], [6.608, 6.968, 23.422], [1.356, 0.567, 23.85], [1.298, 4.016, 20.324], [4.787, 10.296, 18.108], [1.353, 3.009, 23.799], [0.988, 8.261, 17.651], [8.241, 4.213, 20.13], [4.853, 3.011, 23.803], [8.14, 5.264, 18.316], [3.105, 2.967, 21.843], [5.115, 9.294, 20.075], [6.676, 2.738, 19.78], [8.355, 5.821, 23.856], [3.229, 9.104, 18.424], [1.205, 6.894, 19.934], [1.464, 9.469, 20.194], [1.516, 1.875, 16.843], [10.106, 8.224, 21.842], [6.607, 8.222, 21.839], [6.573, 7.862, 19.69], [10.107, 6.971, 23.428], [4.857, 5.819, 23.844], [4.762, 3.817, 20.078], [10.108, 2.974, 21.842], [8.247, 9.333, 20.16], [3.108, 6.966, 23.418], [3.107, 8.218, 21.834], [10.108, 1.717, 23.423], [6.609, 0.25, 22.032], [6.608, 1.715, 23.427], [2.85, 2.848, 19.751], [10.136, 10.067, 18.482], [8.358, 0.568, 23.849], [1.357, 9.632, 22.321], [3.107, 1.716, 23.427], [10.265, 8.237, 19.643], [2.938, 4.006, 18.108], [8.356, 8.263, 23.795], [2.969, 7.727, 19.811], [4.856, 8.26, 23.792], [8.359, 3.009, 23.797], [4.856, 4.378, 22.324], [6.608, 5.497, 22.033], [8.357, 4.384, 22.327], [2.964, 10.469, 16.492], [1.079, 1.684, 19.403], [6.737, 9.09, 18.043], [1.359, 8.261, 23.794], [4.858, 9.632, 22.321], [6.273, 1.1, 18.744], [8.248, 0.214, 18.552], [1.359, 5.82, 23.851], [3.496, 1.145, 18.895], [6.602, 2.97, 21.846], [10.148, 4.356, 18.317], [8.094, 10.285, 16.504], [4.678, 4.535, 16.02], [3.014, 6.659, 17.737], [8.455, 1.64, 20.046], [3.718, 3.844, 15.089], [8.218, 4.472, 16.454], [8.839, 2.257, 17.659], [7.916, 2.236, 15.385], [3.707, 2.267, 15.281], [6.923, 9.293, 16.358], [1.756, 7.121, 16.961], [8.66, 6.981, 19.272], [5.58, 10.053, 16.21], [8.807, 3.064, 16.322]]}, "structure_after_r2SCAN": {"cell_angstrom": [10.5, 10.5, 29.0], "elements": "O O Si O Si Si Si O O O O Si O O O O O O O Si O Si O Si O Si Si O O Si O Si O O O O O Si O O Si O Si Si O O Si O O O O Si Si O O O Si O Si O O O O O O O O Si O Si Si O Hf O O Hf O Hf O O Hf O Hf O O O O O Hf Hf O O Hf O O O O Hf O O Hf O O O O O O O Hf Hf O O O O Hf O Hf O Hf Hf O O Hf Hf Hf O O Hf O O Hf O Hf O O O O Hf O Hf O O O O O O O O P O O O O P P O O P", "tags": "01110001101101101001010101101101101111000100010111111011000110001001110122111111122221211221121121211211112212212122222112221121222221112211212111111111111111", "positions_angstrom": [[1.367, 3.552, 9.175], [1.31, 5.522, 10.975], [6.771, 5.017, 9.683], [3.803, 3.846, 13.66], [2.68, 0.043, 7.38], [1.785, 3.06, 7.679], [7.221, 2.867, 6.064], [4.571, 9.899, 12.949], [8.904, 9.941, 11.061], [1.906, 1.447, 7.612], [7.056, 8.215, 11.436], [3.975, 8.483, 12.458], [5.672, 4.278, 8.767], [9.308, 0.794, 13.656], [4.993, 7.263, 12.754], [3.459, 10.0, 8.726], [1.933, 4.114, 15.283], [0.466, 3.497, 6.754], [2.461, 7.602, 8.706], [2.101, 1.14, 15.747], [6.526, 1.433, 5.663], [1.335, 7.849, 14.118], [8.234, 2.994, 7.416], [7.367, 9.636, 10.717], [9.153, 5.465, 6.686], [6.3, 6.845, 11.906], [7.996, 1.738, 13.804], [6.089, 9.77, 6.897], [6.234, 0.218, 11.088], [5.433, 0.642, 12.412], [8.081, 5.749, 9.005], [10.364, 9.253, 10.959], [1.835, 2.974, 11.886], [5.876, 3.805, 6.277], [6.656, 7.894, 15.606], [10.27, 7.67, 11.353], [5.92, 6.116, 10.512], [1.938, 4.075, 10.622], [10.291, 7.312, 7.999], [7.688, 7.738, 7.474], [4.943, 3.433, 7.588], [1.391, 0.9, 14.307], [8.811, 6.591, 7.807], [9.366, 3.856, 6.534], [3.839, 0.305, 6.232], [3.725, 8.492, 10.858], [5.399, 0.698, 6.629], [3.592, 4.138, 10.88], [9.534, 5.118, 11.985], [7.172, 5.754, 12.744], [2.59, 8.284, 13.228], [0.196, 6.218, 11.941], [8.064, 4.501, 12.186], [5.242, 8.067, 8.687], [7.424, 4.005, 10.775], [9.796, 3.127, 15.739], [3.756, 8.474, 9.258], [8.5, 3.417, 5.144], [6.584, 8.789, 8.064], [4.414, 1.862, 12.109], [0.241, 9.046, 14.259], [1.533, 9.385, 7.084], [3.312, 3.668, 7.377], [7.314, 9.8, 9.113], [6.617, 1.023, 13.418], [0.505, 9.265, 9.476], [5.182, 1.82, 7.819], [0.245, 0.03, 13.556], [8.169, 3.173, 13.089], [3.461, 3.14, 12.196], [1.046, 8.33, 8.262], [0.681, 10.19, 12.016], [7.853, 9.394, 22.341], [4.355, 0.329, 23.868], [5.981, 6.229, 18.184], [1.2, -0.174, 18.314], [0.718, 6.512, 13.45], [4.318, 4.966, 18.297], [0.374, 5.869, 16.612], [4.195, 6.389, 19.842], [9.585, 2.748, 19.746], [9.6, 5.262, 22.06], [0.848, 4.142, 22.345], [2.603, 0.006, 22.057], [2.601, 5.253, 22.05], [1.926, 7.522, 15.602], [9.603, 0.011, 22.049], [5.988, 3.77, 18.281], [0.743, 3.895, 16.968], [6.102, 6.729, 23.442], [0.85, 0.328, 23.87], [0.804, 3.809, 20.34], [4.3, 10.113, 18.118], [0.848, 2.77, 23.819], [0.529, 8.101, 17.636], [7.77, 4.007, 20.143], [4.347, 2.771, 23.823], [7.675, 5.064, 18.335], [2.6, 2.727, 21.863], [4.619, 9.082, 20.098], [6.197, 2.529, 19.799], [7.849, 5.581, 23.876], [2.755, 8.911, 18.451], [0.71, 6.688, 19.926], [0.979, 9.25, 20.212], [1.114, 1.769, 16.875], [9.601, 7.984, 21.862], [6.101, 7.982, 21.858], [6.08, 7.664, 19.704], [9.602, 6.732, 23.447], [4.352, 5.58, 23.864], [4.28, 3.598, 20.109], [9.603, 2.735, 21.862], [7.736, 9.123, 20.179], [2.602, 6.726, 23.438], [2.602, 7.979, 21.854], [9.603, 1.478, 23.443], [6.103, 0.01, 22.051], [6.102, 1.476, 23.447], [2.363, 2.646, 19.777], [9.653, 9.872, 18.52], [7.853, 0.328, 23.869], [0.852, 9.393, 22.34], [2.602, 1.476, 23.447], [9.78, 8.028, 19.66], [2.478, 3.832, 18.154], [7.851, 8.023, 23.815], [2.48, 7.524, 19.824], [4.351, 8.021, 23.812], [7.854, 2.77, 23.817], [4.351, 4.138, 22.344], [6.102, 5.257, 22.053], [7.852, 4.145, 22.347], [2.548, 10.334, 16.558], [0.592, 1.487, 19.427], [6.234, 8.884, 18.047], [0.854, 8.022, 23.813], [4.353, 9.392, 22.341], [5.792, 0.906, 18.757], [7.766, 0.005, 18.581], [0.854, 5.58, 23.871], [3.012, 0.936, 18.968], [6.097, 2.731, 21.866], [9.715, 4.202, 18.314], [7.615, 10.103, 16.537], [4.291, 4.437, 16.112], [2.54, 6.479, 17.767], [7.977, 1.44, 20.046], [3.386, 3.689, 15.171], [7.762, 4.28, 16.467], [8.426, 2.09, 17.68], [7.618, 2.056, 15.356], [3.412, 2.134, 15.449], [6.445, 9.119, 16.366], [1.339, 6.992, 16.94], [8.189, 6.782, 19.283], [5.112, 9.886, 16.217], [8.42, 2.906, 16.348]]}, "run_times": ["melt and quench of 2 cells with the learned potential PET-MAD, 64 runs (158 atoms): 2,179 to 6,415 s each on 4 vCPUs (AMD EPYC, Intel Xeon).", "r²SCAN relaxation, 128 runs (158 atoms): 103 to 735 s each on 16 vCPUs (AMD EPYC, Intel Xeon).", "HSE06 single point, 4 runs (158 atoms): 361 to 470 s each on 16 vCPUs (AMD EPYC)."]}